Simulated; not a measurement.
{"formula": "V4O9", "space_group": "Pnma", "property": "vacancy", "of": {"defect": "V vacancy", "charge": 0}, "method": {"name": "r²SCAN+U (U = 1 eV on V) supercell, relaxed in a fixed cell", "program": "dft"}, "notes": ["An element's sites are numbered in the order in which the structure lists them.", "The remaining notes are on the crystal's structure and ground state.", "r²SCAN+U can choose the wrong magnetic order, or give one to a crystal that really has none.", "A U can give moments to a compound with one d electron that really has none, as it does the metal SrVO₃, and VO₂, whose ions really pair."], "caution": "The crystal's structure or ground state is in some doubt; see the notes after the results.", "values": {"formation_energy_with_its_atom_put_in_its_element_eV": null, "element_as": null, "change_of_net_moment_muB": null}, "structure": {"cell": {"a": 17.733, "b": 3.624, "c": 9.4}, "sites": [["V", "4c", 0.0068, 0.25, 0.2292], ["V", "4c", 0.1838, 0.25, 0.0447], ["V", "4c", 0.3335, 0.25, 0.2952], ["V", "4c", 0.4194, 0.25, 0.96], ["O", "4c", 0.051, 0.25, 0.4501], ["O", "4c", 0.1073, 0.25, 0.1423], ["O", "4c", 0.1557, 0.25, 0.8427], ["O", "4c", 0.2609, 0.25, 0.1852], ["O", "4c", 0.2978, 0.25, 0.4875], ["O", "4c", 0.3337, 0.25, 0.9147], ["O", "4c", 0.4116, 0.25, 0.1565], ["O", "4c", 0.4541, 0.25, 0.4089], ["O", "4c", 0.476, 0.25, 0.7762]], "relaxed_in": "r²SCAN+U (U = 1 eV on V)", "starting_structure": "a measured one from the Crystallography Open Database"}, "ground_state": {"method": "r²SCAN+U", "program": "dft", "energy_above_hull_meV_per_atom": 9, "magnetic_order": "ferromagnetic", "kind_of_order_is_decided_in_this_method": false}, "notes_on_the_results": {"notes": ["Its energy isn't settled. It changes the moments of atoms over 5.0 Å away by up to 0.3 μB, so the supercell has left the crystal's magnetic state. In a supercell of 156 atoms that repeats every 9.4 Å, the calculation gave 6.11 eV for the vacancy on V3, against V's fitted energy. The vacancy is set against the supercell relaxed without it, which lies 0.06 eV under the undistorted crystal. The cell's net moment changed by −5.00 μB. A lone vacancy's energy in this crystal may be very different, so nothing here counts as a value. A learned potential (PET-OMat) finds the crystal itself ready to distort, as DFT does, so DFT started from the undistorted crystal. Other minima weren't looked for, and one may be lower.", "The remaining notes are on the crystal's structure and ground state.", "Started from a learned potential's guess instead, DFT relaxes the crystal into another form, with space group Pnma and 11.75 Å³ per atom, which is 3 meV per atom lower.", "The magnetic order is undecided, since the lowest states are too close to rank with confidence.", "The crystal comes out as a metal with its U, which suits insulators: a U favours moments, and an order of charges or orbitals that would open a gap can be missed."]}, "run_times": {"this_property": ["Choice of a supercell: 1 s on 16 vCPUs (AMD EPYC).", "The learned potential PET-OMat, relaxations of a supercell with a vacancy (155 atoms, 4 defect positions): 4.3 min on 16 vCPUs (Intel Xeon).", "r²SCAN+U relaxation in a fixed cell, 5 runs (12 k-points, spin-polarised): from 33 min to 39 min (both of those: 155 atoms, 26 steps) on 16 vCPUs (AMD EPYC), summing to 3.1 h.", "r²SCAN+U single point, 2 runs (52 atoms, spin-polarised): 41 s (36 k-points) and 1.9 min (240 k-points) on 16 vCPUs (AMD EPYC).", "r²SCAN+U single point, 2 runs (80 k-points, spin-polarised): 11 min (156 atoms) and 36 min (155 atoms) on 32 vCPUs.", "Together these used 76 vCPU-hours.", "Its runs, timed or not, include those on the perfect crystal, but not any shared ones behind its element's energy."]}}